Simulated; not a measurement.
{"formula": "Sr6PN2F3", "space_group": "C2/m", "property": "orbital make-up of the electronic states", "method": {"name": "r²SCAN, with Löwdin's projections of the states", "program": "our DFT code", "known_error": "In our tests on 61 crystals, our DFT code and VASP agreed within 0.05 eV on a centre and 1 point on a share nine times in ten, but another choice of orbitals often changes a share by 10 to 60% of itself, and typically moves a centre by 0.1 eV, or by 0.3 for an early metal's d and 0.7 for a metal's p."}, "notes": ["Our DFT code projects the states on free atoms' orbitals, made orthogonal by Löwdin's method, and our own script averages over energy, so counts and shares are approximate.", "A shell's centre is the mean energy of the middle 80% of its filled states, over all its element's atoms, and its marks are the means around their 10% and 90% points. Its count includes its share of the bonds, so a formally empty shell has one too.", "What a shell has below the lowest energy that is counted, as in the 2s bands of N, O and F, is left out, so its count can be short.", "Energies are from the valence-band top, and states are counted down to −12 eV. A shell may have gaps between its marks, so its centre is a mean and needn't be a level. Weight in a distant band can pull a mark far out, and the centre too.", "The shares of the highest filled and the lowest empty state are means over any states that are degenerate with them. Those within 0.3 eV can differ, since a flatter band nearby can outweigh that state.", "The empty d shell of Sr is projected on for the shares, and not for the counts.", "The d shell of Sr is wide enough to take in part of the neighbours' states, so its weight in the filled states can be too high.", "The remaining notes are on the crystal's structure and ground state.", "The gap in r²SCAN is typically 20 to 30% too narrow, by our tests."], "caution": "Some of these results are doubtful; see the notes after them.", "structure": {"cell": {"a": 6.83, "b": 12.098, "c": 6.581, "beta": 106.78}, "sites": [["Sr", "4i", 0.3114, 0, 0.7759], ["Sr", "8j", 0.2442, 0.1848, 0.2261], ["P", "2a", 0, 0, 0], ["N", "4g", 0, 0.3345, 0], ["F", "2d", 0, 0.5, 0.5], ["F", "4h", 0, 0.1994, 0.5]], "relaxed_in": "r²SCAN", "starting_structure": "a calculated one from the Alexandria database"}, "values": {"filled_shells": {"P 3p": {"electrons_per_atom": 5.0, "centre_eV": -0.69, "lower_mark_eV": -1.3, "upper_mark_eV": -0.1}, "N 2p": {"electrons_per_atom": 4.9, "centre_eV": -0.62, "lower_mark_eV": -1.2, "upper_mark_eV": -0.2}, "F 2p": {"electrons_per_atom": 5.8, "centre_eV": -5.93, "lower_mark_eV": -6.1, "upper_mark_eV": -5.8}}, "shares_within_0.3_eV_of_the_valence_band_top_percent": {"N 2p": 44, "P 3p": 31, "Sr 4d": 22, "F 2p": 1, "the rest": 3}, "shares_within_0.3_eV_of_the_conduction_band_bottom_percent": {"Sr 4d": 14, "N 2p": 2, "P 3p": 2, "F 2p": 1, "the rest": 81}, "shares_of_the_highest_filled_state_percent": {"N 2p": 39, "P 3p": 37, "Sr 4d": 20, "F 2p": 1, "the rest": 3}, "shares_of_the_lowest_empty_state_percent": {"Sr 4d": 9, "the rest": 90}}, "ground_state": {"method": "r²SCAN", "program": "our DFT code", "energy_above_hull_meV_per_atom": 91, "magnetic_order": "none"}, "notes_on_the_results": {"notes": ["The rest of the states lies in shells that aren't named, such as most elements' outer s, or in no orbital, as between the atoms. At the conduction-band bottom it is so large that the named shells are a poor description. Most metals' empty p shells aren't projected on, so their neighbours' counts and shares take in part of that weight."]}, "run_times": {"this_property": ["Our DFT code, r²SCAN single point with density of states, 2 runs (12 atoms, 100 k-points, 900-point k-mesh for the density of states): 28 to 29 s each on 16 vCPUs (AMD EPYC).", "Of these, the runs added for the analysis of the shells (methods run: r²SCAN) used 7.5 vCPU-minutes.", "Of these, the runs added for the analysis of the band edges (methods run: r²SCAN) used 7.7 vCPU-minutes.", "A calculation may also rest on runs that weren't added for it."]}}